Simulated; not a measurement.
{"formula": "ScGeTe4", "space_group": "Cmc2_1", "property": "band gap", "method": {"name": "HSE06, without phonons or spin–orbit coupling, but for the values that name the coupling", "program": "dft", "known_error": "In our tests HSE06 closed several narrow gaps, of up to 0.3 eV, and an optical one of 0.75 eV. A zero can also be false where the real crystal has a lower symmetry."}, "notes": ["The calculation keeps the crystal's symmetry, so it could miss a gap that needs orbitals or charges to order, or atoms to pair."], "values": {"band_gap_eV": 0.0, "band_gap_with_spin_orbit_eV": 0.0}, "structure": {"cell": {"a": 3.92, "b": 16.217, "c": 11.223}, "sites": [["Sc", "4a", 0, 0.158, 0], ["Ge", "4a", 0, 0.2724, 0.2126], ["Te", "4a", 0, 0.1163, 0.7419], ["Te", "4a", 0, 0.2145, 0.4358], ["Te", "4a", 0, 0.3994, 0.6977], ["Te", "4a", 0, 0.4813, 0.4872]], "relaxed_in": "r²SCAN+rVV10", "starting_structure": "a calculated one from the Alexandria database"}, "ground_state": {"method": "r²SCAN+rVV10", "program": "dft", "energy_above_hull_meV_per_atom": 52, "band_gap_eV": 0.0, "band_gap_with_spin_orbit_eV": 0.0, "magnetic_order": "none"}, "notes_on_the_results": {"notes": ["When HSE06 is made self-consistent with spin–orbit coupling, there is still no gap."]}, "run_times": {"this_property": ["HSE06 single point with band energies (12 atoms, 81 k-points, bands at 8 k-points): 2.7 min on 32 vCPUs (AMD EPYC).", "r²SCAN+SOC single point with band energies (12 atoms, 80 k-points, with a search for the band edges over many further k-points): 1.9 min on 16 vCPUs (Intel Xeon).", "HSE06+SOC single point with band energies (12 atoms, 81 k-points, bands at 5 k-points): 5.0 h on 16 vCPUs (AMD EPYC).", "r²SCAN single point (12 atoms, 24 k-points): 13 s on 4 vCPUs (AMD EPYC).", "r²SCAN single point (12 atoms, 270 k-points): 22 s on 16 vCPUs (AMD EPYC).", "r²SCAN single point with band energies (12 atoms, 144 k-points, bands at 133 k-points): 39 s on 16 vCPUs (AMD EPYC).", "Together these used 82 vCPU-hours."]}}